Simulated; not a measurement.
{"formula": "Sr2GaSbSe5", "space_group": "Cmc2_1", "property": "Bader charges", "method": {"name": "r²SCAN+rVV10, with Bader's analysis of the density", "program": "our DFT code", "known_error": "In our tests on over 100 crystals, our DFT code's and VASP's mean charges of an element differed by 0.01 e in the median, and by about 0.3 e at most, in perchlorates, where our DFT code's match a calculation with all the electrons."}, "notes": ["Sites are numbered by element in the order of the structure's list, and are given only where an element's atoms differ by 0.05 e or more.", "A Bader charge is not an oxidation state: in a salt it's usually smaller, and in an alloy it also counts how the atoms share the space.", "Our own script averages the atoms' charges, and gives any maximum of the density on a bond between two like atoms of a non-metal or metalloid to those atoms.", "The values leave out spin–orbit coupling.", "The remaining notes are on the crystal's structure and ground state.", "Without spin–orbit coupling, a narrow gap in r²SCAN+rVV10 of a compound of Sb, Te, Hg or Tl can be too wide as well as too narrow."], "values": {"mean_charges_e": {"Sr": 1.52, "Ga": 1.03, "Sb": 1.06, "Se": -1.03}, "charges_of_unlike_sites_e": {"Se1": -0.86, "Se2": -1.01, "Se3": -0.97, "Se4": -1.14, "Se5": -1.15}, "mean_basin_volumes_Å3": {"Sr": 19.3, "Ga": 14.4, "Sb": 22.1, "Se": 33.1}}, "structure": {"cell": {"a": 4.092, "b": 18.335, "c": 12.836}, "sites": [["Sr", "4a", 0, 0.1137, 0], ["Sr", "4a", 0, 0.1254, 0.3597], ["Ga", "4a", 0, 0.4445, 0.2582], ["Sb", "4a", 0, 0.2075, 0.655], ["Se", "4a", 0, 0.0323, 0.6548], ["Se", "4a", 0, 0.2863, 0.0054], ["Se", "4a", 0, 0.3176, 0.3183], ["Se", "4a", 0, 0.3506, 0.6782], ["Se", "4a", 0, 0.4943, 0.9204]], "relaxed_in": "r²SCAN+rVV10", "starting_structure": "a calculated one from the Alexandria database"}, "ground_state": {"method": "r²SCAN+rVV10", "program": "our DFT code", "energy_above_hull_meV_per_atom": 9, "magnetic_order": "none"}, "run_times": {"this_property": ["Our DFT code, r²SCAN+rVV10 single point with Bader charges (18 atoms, 80 k-points): 30 s on 16 vCPUs (AMD EPYC)."]}}